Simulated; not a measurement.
{"material": "amorphous SiO₂/largely crystalline HfO₂ with an oxide layer of 75% Sn and 25% Al", "family": "dipole layers between amorphous silica and largely crystalline hafnia", "design": {"dopant": "Sn", "codopant": "Al", "share": 25}, "added_cations_1e14_per_cm2": {"Al": 1.81, "Sn": 5.44}, "method": "Learned potentials made this structure. NEP89 quenched the two films, and PET-MAD relaxed them, and then, with every mass set to 25 u, melted the middle of the stack at 5000 K, held it at 3200 K for 4.5 ps, cooled it to 1400 K in 9 ps and then to 100 K, and relaxed it. r²SCAN at 500 eV (PAW, Γ point, dipole correction) then relaxed it for up to 12 steps, towards 0.12 eV/Å. Atoms tagged 0 stayed where the potentials put them, and those tagged 2 moved as one body. The undoped stacks' and crystalline oxides' values were calculated beforehand in the DFT code, with the same PAW files. A threshold shift is the vacuum step of a blank, which is the same stack with a layer of HfO₂, less this stack's.", "check_against_measurements": "This method missed its check: for six elements, differences between mean shifts were 0.32 V off, where 0.25 was allowed and predicting no change gives 0.44. That supports a large change's direction, and not its size. The other quantities are unchecked. Measured with Al alone, in other stacks: +40 mV for each 10¹⁴/cm² (Suarez-Segovia et al., IEEE Electron Device Letters), and +0.12 V for 0.56 nm of its oxide (Zheng et al., IEEE Transactions on Electron Devices, 2022). No measured shift was compared for Sn.", "limits": "There is no silicon channel, gate metal or fixed charge, and the layer was put at the interface by hand. The potentials have no explicit long-range electrostatics. PET-MAD's energies favour large dipoles more than r²SCAN's do, so it probably exaggerates differences between layers. The slab's free faces can set its gap. The melt's height is fixed by an assumed volume for each oxide, which the added thickness mostly repeats.", "note": "This is one small glass. Its step scatters from glass to glass by 0.6 to 1.2 V, depending on the layer, so only the mean of many is a prediction. A state's shares are as the DFT code divides it among the atoms, and another division would give other shares.", "zero_of_the_shifts": "The blank only adds HfO₂ to HfO₂, which should shift nothing, yet its vacuum step lies 0.26 ± 0.05 V from that of the stack with no layer, for an unknown cause. So the zero of these shifts is unsure by about that much, and those from the blank were mostly more negative than the measured ones.", "threshold_shift_of_all_cells_V": {"mean": 0.015, "standard_error": 0.067, "cells": 117, "mean_from_the_stack_with_no_layer": 0.282}, "r2SCAN": {"vacuum_step_hafnia_less_silica_eV": -0.451, "slab_gap_eV": 2.525, "highest_filled_state_shares": {"O": 0.96, "Si": 0.0, "Hf": 0.04, "Sn": 0.0, "Al": 0.0}, "lowest_empty_state_shares": {"O": 0.6, "Si": 0.05, "Hf": 0.04, "Sn": 0.31, "Al": 0.01}, "threshold_shift_V": -1.245, "largest_force_left_eV_per_angstrom": 0.071, "dopants": {"Al": {"effective_coordination_number": 4.82, "oxygen_bond_angstrom": 1.828, "share_of_its_oxygens_on_Si": 0.3, "share_of_its_oxygens_on_Hf": 0.8}, "Sn": {"effective_coordination_number": 4.63, "oxygen_bond_angstrom": 2.006, "share_of_its_oxygens_on_Si": 0.38, "share_of_its_oxygens_on_Hf": 0.62}}, "Si_O_Si_bridges": 41, "oxygens_on_one_Si": 14, "O_O_bonds": 0}, "structure_from_the_learned_potentials": {"cell_angstrom": [10.5, 10.5, 29.0], "elements": "O O O O O Si Si O O O O O O O Si O O Si O O O Si Si Si Si O O Si O O O Si O Si O O O O O O O Si O O O Si O Si O O Si Si O O Si O Si O O Si Si O O O Si O Si O O Si O Si O O O O Hf Hf O Hf Hf O O O O O O O O Hf O O Hf Hf O Hf O Hf Hf O O O Hf O Hf Hf O Hf O Hf O O O O Hf O Hf Hf O Hf O Hf O Hf O O O O O O O O O O O O O O O Hf Hf Hf O O O Sn Sn O O Sn Sn O O O Sn O Al O O O O O O O O Sn Al", "tags": "00010000110000011110000101110100111110010010011010111110110100111001111021121221221111122221212221111121122211212212122211121112221211222121211211111111111111111111111", "positions_angstrom": [[8.595, 2.858, 5.167], [7.49, 2.323, 7.477], [4.572, 2.184, 7.762], [1.093, 5.613, 9.74], [8.938, 7.068, 8.418], [7.246, 3.088, 6.068], [4.482, 1.883, 6.172], [7.182, 4.684, 6.351], [6.807, 0.605, 11.331], [10.346, 2.988, 17.758], [0.291, 10.341, 7.832], [3.583, 8.041, 5.715], [9.866, 8.601, 6.125], [5.073, 6.066, 6.279], [10.054, 2.414, 5.769], [2.158, 1.102, 12.211], [9.776, 5.008, 11.558], [4.449, 1.939, 9.326], [2.903, 2.026, 9.822], [5.875, 2.416, 5.488], [7.478, 7.368, 6.317], [3.532, 6.531, 6.319], [8.811, 2.454, 8.399], [0.829, 4.925, 11.208], [6.568, 6.095, 6.854], [8.871, 3.736, 9.35], [3.514, 9.416, 12.802], [4.768, 9.028, 13.768], [2.935, 6.519, 7.84], [3.528, 4.911, 9.815], [10.207, 0.818, 5.431], [3.209, 9.513, 6.303], [2.046, 5.336, 19.307], [9.247, 9.568, 16.547], [6.079, 8.606, 12.868], [4.766, 0.333, 9.542], [8.963, 1.14, 9.301], [2.65, 5.409, 5.506], [6.499, 6.269, 8.475], [5.283, 3.053, 10.182], [4.184, 0.282, 5.927], [2.167, 3.931, 6.046], [7.616, 5.561, 10.578], [8.343, 9.506, 7.944], [10.048, 2.59, 7.379], [7.683, 6.738, 9.468], [0.247, 9.138, 15.957], [9.527, 10.202, 8.841], [5.142, 5.293, 11.944], [0.786, 3.398, 5.343], [2.365, 2.402, 11.306], [2.243, 10.005, 11.98], [9.898, 9.476, 10.245], [4.692, 8.427, 10.039], [8.534, 4.26, 10.844], [2.064, 4.099, 7.681], [3.704, 9.537, 9.403], [1.736, 5.61, 12.373], [1.741, 9.798, 5.707], [4.416, 4.228, 10.986], [8.673, 8.107, 7.149], [3.147, 9.31, 7.905], [7.981, 3.002, 11.69], [2.446, 9.718, 10.398], [9.822, 9.646, 11.876], [3.262, 2.797, 5.642], [2.335, 5.307, 8.752], [7.49, 8.124, 10.227], [9.285, 0.647, 12.216], [7.861, 1.459, 12.253], [7.411, 7.405, 19.587], [0.245, 10.005, 6.241], [3.829, 2.754, 23.766], [4.651, 0.976, 18.589], [2.556, 2.725, 19.863], [1.388, 2.753, 23.827], [6.364, 2.572, 18.532], [2.537, 4.503, 23.401], [9.037, 8.002, 21.812], [2.768, 7.368, 19.364], [10.448, 6.252, 22.302], [9.078, 9.758, 23.763], [4.633, 6.299, 19.976], [3.11, 9.389, 16.321], [0.635, 1.238, 15.106], [1.417, 0.646, 18.389], [5.198, 10.175, 14.762], [9.077, 2.757, 23.765], [6.636, 2.755, 23.82], [2.536, 1.002, 23.4], [6.317, 1.005, 22.002], [1.823, 3.738, 15.866], [7.783, 4.504, 23.394], [3.749, 4.244, 19.699], [1.387, 9.751, 23.825], [10.45, 2.754, 22.296], [9.04, 1.011, 21.809], [9.758, 1.205, 19.156], [3.04, 0.808, 19.671], [10.042, 9.806, 20.074], [10.288, 6.31, 20.132], [7.829, 1.478, 19.154], [2.536, 8.001, 23.402], [6.074, 1.805, 16.511], [8.108, 5.243, 16.561], [5.198, 6.255, 22.292], [6.313, 4.505, 22.003], [7.784, 8.004, 23.394], [8.064, 9.422, 15.449], [4.927, 0.064, 16.714], [3.789, 1.005, 21.815], [8.244, 3.424, 15.645], [6.637, 6.255, 23.818], [3.83, 9.757, 23.772], [9.233, 7.957, 19.702], [3.788, 8.009, 21.815], [3.007, 7.418, 16.114], [7.786, 1.005, 23.392], [1.065, 1.004, 22.011], [10.452, 9.752, 22.296], [3.514, 5.311, 14.925], [5.901, 7.229, 18.366], [1.062, 3.308, 11.125], [5.199, 2.754, 22.293], [5.711, 9.033, 17.66], [10.324, 2.885, 20.199], [5.325, 3.005, 20.193], [1.063, 4.505, 22.015], [1.389, 6.252, 23.833], [3.832, 6.255, 23.769], [1.502, 7.57, 17.762], [6.637, 9.755, 23.82], [5.48, 3.707, 14.764], [7.368, 4.218, 18.122], [9.034, 4.51, 21.81], [3.785, 4.508, 21.812], [9.078, 6.254, 23.774], [4.439, 3.855, 17.791], [1.065, 7.999, 22.014], [10.314, 2.855, 15.755], [5.198, 9.755, 22.297], [3.807, 3.331, 16.042], [3.07, 9.268, 19.658], [6.314, 8.006, 22.003], [7.334, 1.58, 13.752], [1.507, 5.082, 14.278], [1.572, 0.192, 16.455], [6.532, 6.394, 16.739], [9.406, 0.524, 17.193], [5.235, 5.59, 13.889], [0.198, 4.532, 19.08], [3.492, 3.335, 12.024], [3.304, 1.419, 16.207], [10.332, 4.135, 14.243], [8.047, 7.866, 14.2], [7.097, 6.125, 14.101], [0.037, 7.241, 16.662], [3.915, 6.877, 17.734], [8.894, 8.522, 12.574], [9.17, 6.826, 15.485], [4.406, 7.598, 14.509], [0.834, 9.397, 12.442], [9.919, 5.654, 17.511], [1.29, 6.728, 15.364], [9.235, 8.351, 17.679], [6.2, 9.303, 10.973], [6.833, 2.542, 15.062]]}, "structure_after_r2SCAN": {"cell_angstrom": [10.5, 10.5, 29.0], "elements": "O O O O O Si Si O O O O O O O Si O O Si O O O Si Si Si Si O O Si O O O Si O Si O O O O O O O Si O O O Si O Si O O Si Si O O Si O Si O O Si Si O O O Si O Si O O Si O Si O O O O Hf Hf O Hf Hf O O O O O O O O Hf O O Hf Hf O Hf O Hf Hf O O O Hf O Hf Hf O Hf O Hf O O O O Hf O Hf Hf O Hf O Hf O Hf O O O O O O O O O O O O O O O Hf Hf Hf O O O Sn Sn O O Sn Sn O O O Sn O Al O O O O O O O O Sn Al", "tags": "00010000110000011110000101110100111110010010011010111110110100111001111021121221221111122221212221111121122211212212122211121112221211222121211211111111111111111111111", "positions_angstrom": [[8.595, 2.858, 5.167], [7.49, 2.323, 7.477], [4.572, 2.184, 7.762], [1.069, 5.638, 9.696], [8.938, 7.068, 8.418], [7.246, 3.088, 6.068], [4.482, 1.883, 6.172], [7.182, 4.684, 6.351], [6.792, 0.602, 11.196], [10.107, 3.086, 17.552], [0.291, 10.341, 7.832], [3.583, 8.041, 5.715], [9.866, 8.601, 6.125], [5.073, 6.066, 6.279], [10.054, 2.414, 5.769], [2.009, 1.097, 12.116], [9.727, 5.014, 11.521], [4.404, 1.926, 9.321], [2.842, 2.007, 9.754], [5.875, 2.416, 5.488], [7.478, 7.368, 6.317], [3.532, 6.531, 6.319], [8.811, 2.454, 8.399], [0.766, 4.917, 11.134], [6.568, 6.095, 6.854], [8.832, 3.759, 9.321], [3.455, 9.458, 12.668], [4.645, 9.064, 13.693], [2.935, 6.519, 7.84], [3.5, 4.891, 9.807], [10.207, 0.818, 5.431], [3.209, 9.513, 6.303], [1.702, 5.42, 19.092], [8.983, 9.686, 16.325], [6.0, 8.651, 12.827], [4.706, 0.316, 9.561], [8.978, 1.146, 9.299], [2.65, 5.409, 5.506], [6.499, 6.269, 8.475], [5.224, 3.026, 10.205], [4.184, 0.282, 5.927], [2.167, 3.931, 6.046], [7.573, 5.579, 10.579], [8.343, 9.506, 7.944], [10.048, 2.59, 7.379], [7.674, 6.75, 9.464], [-0.024, 9.212, 15.761], [9.527, 10.202, 8.841], [5.031, 5.282, 11.957], [0.786, 3.398, 5.343], [2.266, 2.391, 11.221], [2.136, 10.003, 11.91], [9.883, 9.478, 10.239], [4.616, 8.406, 10.051], [8.481, 4.266, 10.819], [2.064, 4.099, 7.681], [3.64, 9.521, 9.411], [1.651, 5.547, 12.336], [1.741, 9.798, 5.707], [4.349, 4.203, 11.002], [8.673, 8.107, 7.149], [3.147, 9.31, 7.905], [7.955, 2.988, 11.642], [2.338, 9.703, 10.333], [9.752, 9.632, 11.867], [3.262, 2.797, 5.642], [2.335, 5.307, 8.752], [7.44, 8.154, 10.175], [9.203, 0.626, 12.223], [7.785, 1.448, 12.187], [7.107, 7.381, 19.325], [0.245, 10.005, 6.241], [3.442, 2.837, 23.542], [4.342, 1.001, 18.436], [2.193, 2.801, 19.636], [1.001, 2.836, 23.602], [6.058, 2.696, 18.338], [2.15, 4.586, 23.176], [8.65, 8.085, 21.588], [2.468, 7.447, 19.214], [10.062, 6.335, 22.078], [8.691, 9.841, 23.538], [4.31, 6.358, 19.792], [2.868, 9.409, 16.105], [0.413, 1.256, 14.865], [1.093, 0.712, 18.149], [5.03, 10.241, 14.659], [8.69, 2.84, 23.54], [6.249, 2.838, 23.595], [2.149, 1.085, 23.175], [5.93, 1.088, 21.777], [1.589, 3.664, 15.615], [7.396, 4.587, 23.169], [3.389, 4.307, 19.493], [1.0, 9.834, 23.601], [10.063, 2.837, 22.072], [8.653, 1.094, 21.584], [9.451, 1.28, 18.925], [2.696, 0.888, 19.472], [9.684, 9.904, 19.856], [9.965, 6.411, 19.922], [7.524, 1.56, 18.875], [2.149, 8.084, 23.178], [5.756, 1.851, 16.364], [7.844, 5.282, 16.298], [4.811, 6.338, 22.068], [5.926, 4.588, 21.778], [7.397, 8.087, 23.17], [7.804, 9.504, 15.232], [4.655, 0.065, 16.608], [3.402, 1.088, 21.59], [7.952, 3.396, 15.522], [6.25, 6.338, 23.593], [3.443, 9.84, 23.547], [8.887, 8.036, 19.493], [3.401, 8.092, 21.591], [2.718, 7.431, 15.955], [7.399, 1.088, 23.167], [0.678, 1.087, 21.786], [10.065, 9.835, 22.071], [3.279, 5.377, 14.874], [5.598, 7.146, 18.128], [0.973, 3.301, 10.997], [4.812, 2.837, 22.069], [5.408, 8.979, 17.495], [9.946, 2.969, 19.966], [4.975, 3.084, 19.976], [0.676, 4.588, 21.79], [1.002, 6.335, 23.608], [3.445, 6.338, 23.544], [1.226, 7.667, 17.571], [6.25, 9.838, 23.596], [5.24, 3.717, 14.609], [7.069, 4.34, 17.926], [8.647, 4.593, 21.585], [3.398, 4.592, 21.588], [8.691, 6.337, 23.549], [4.141, 3.912, 17.598], [0.678, 8.082, 21.789], [10.001, 2.8, 15.599], [4.811, 9.838, 22.072], [3.573, 3.325, 15.856], [2.722, 9.359, 19.448], [5.927, 8.089, 21.779], [7.136, 1.564, 13.635], [1.224, 5.09, 14.207], [1.34, 0.223, 16.23], [6.177, 6.351, 16.429], [9.112, 0.686, 16.897], [5.045, 5.654, 13.9], [-0.148, 4.632, 18.896], [3.382, 3.295, 11.98], [3.054, 1.416, 16.04], [9.966, 4.278, 14.259], [7.797, 7.909, 14.044], [6.938, 6.114, 13.929], [-0.25, 7.342, 16.513], [3.595, 6.902, 17.578], [8.815, 8.487, 12.49], [8.895, 6.917, 15.354], [4.244, 7.636, 14.399], [0.763, 9.371, 12.438], [9.587, 5.762, 17.354], [0.994, 6.764, 15.217], [8.953, 8.511, 17.491], [6.134, 9.316, 10.911], [6.562, 2.522, 14.92]]}, "run_times": ["melt and quench of 2 cells with the learned potential PET-MAD, 64 runs (167 atoms): 3,048 to 6,376 s each on 4 vCPUs (AMD EPYC, Intel Xeon).", "r²SCAN relaxation, 128 runs (167 atoms): 121 to 1,069 s each on 16 vCPUs (AMD EPYC, Intel Xeon).", "HSE06 single point, 2 runs (167 atoms): 649 to 962 s each on 16 vCPUs (Intel Xeon)."]}